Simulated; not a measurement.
{"formula": "Ru5Rh", "space_group": "Cm", "property": "Mössbauer parameters", "of": {"nucleus": "99Ru"}, "method": {"name": "r²SCAN", "program": "dft", "known_error": "In our tests its isomer shifts missed 11 measured ones by 0.06 mm/s on average, of a range of 1.9."}, "notes": ["The parameters are for atoms at rest. Velocities are for the γ ray of 89.4 keV. The coupling is eQVzz, for the excited level's tabulated quadrupole moment Q of +231 mb (Stone, IAEA, INDC(NDS)-0833, 2021). A site's number counts its element's sites in the structure's order.", "The isomer shift is against Ru metal, from the density at the nucleus by a straight line that is fitted to the measured shifts of 11 sites. Four of those are complex ions, which we calculated in salts of our own choice. We haven't compared this nucleus's calculated couplings with measured ones.", "Where the asymmetry is near 1, the signs and Vzz's axis say little."], "caution": "Some of these results are doubtful; see the notes after them.", "structure": {"cell": {"a": 9.743, "b": 2.703, "c": 6.34, "beta": 103.61}, "sites": [["Ru", "2a", 0, 0, 0], ["Ru", "2a", 0.0555, 0, 0.6158], ["Ru", "2a", 0.3323, 0, 0.6688], ["Ru", "2a", 0.6641, 0, 0.3356], ["Ru", "2a", 0.7201, 0, 0.9426], ["Rh", "2a", 0.3873, 0, 0.2787]], "relaxed_in": "r²SCAN", "starting_structure": "a calculated one from the Alexandria database"}, "values": {"sites": {"Ru1": {"isomer_shift_mm_per_s": 0.01, "quadrupole_coupling_mm_per_s": -0.02}, "Ru2": {"isomer_shift_mm_per_s": 0.02, "quadrupole_coupling_mm_per_s": 0.14, "Vzz_1e21_V_per_m2": 1.83, "asymmetry": 0.73, "Vzz_axis": "at 50° to its shortest bond (to Ru)"}, "Ru3": {"isomer_shift_mm_per_s": 0.03, "quadrupole_coupling_mm_per_s": -0.06, "Vzz_1e21_V_per_m2": -0.79, "asymmetry": 0.9, "Vzz_axis": "at 49° to its shortest bond (to Ru)"}, "Ru4": {"isomer_shift_mm_per_s": 0.0, "quadrupole_coupling_mm_per_s": 0.09, "Vzz_1e21_V_per_m2": 1.13, "asymmetry": 0.23, "Vzz_axis": "towards a neighbouring Rh"}, "Ru5": {"isomer_shift_mm_per_s": 0.02, "quadrupole_coupling_mm_per_s": -0.1, "Vzz_1e21_V_per_m2": -1.24, "asymmetry": 0.12, "Vzz_axis": "at 34° to its shortest bond (to Ru)"}}, "mean_isomer_shift_mm_per_s": 0.01}, "ground_state": {"method": "r²SCAN", "program": "dft", "energy_above_hull_meV_per_atom": 7, "magnetic_order": "none"}, "notes_on_the_results": {"notes": ["At Ru1, a coarser mesh of k-points changes the quadrupole coupling by 0.01 mm/s.", "So its gradient, in 10²¹ V/m², isn't given as a value: Vzz = −0.32 towards a neighbouring Ru and η = 0.57.", "At Ru4, a coarser mesh of k-points changes the quadrupole coupling by 0.01 mm/s.", "By Löwdin's projections, Ru2's d orbitals hold 7.17 electrons, and dxy + dx²−y² − (dxz + dyz)/2 − dz² is +0.02, with z along the axis of Vzz; Ru4's d orbitals hold 7.19 electrons, and dxy + dx²−y² − (dxz + dyz)/2 − dz² is +0.03, with z along the axis of Vzz; Ru5's d orbitals hold 7.18 electrons, and dxy + dx²−y² − (dxz + dyz)/2 − dz² is +0.03, with z along the axis of Vzz. These counts move charge from anions to cations, so they compare only between sites with like neighbours, and to about 0.03 electron. A positive imbalance makes Vzz more positive, but uneven p orbitals, which aren't counted, often outweigh it."]}, "run_times": {"this_property": ["r²SCAN single point with electric field gradients, 2 runs (6 atoms): 26 s (2,450 k-points) and 58 s (5,400 k-points) on 16 vCPUs (AMD EPYC).", "r²SCAN single point (6 atoms, 1,152 k-points): 58 s on 4 vCPUs (AMD EPYC).", "Together these used 26 vCPU-minutes."]}}